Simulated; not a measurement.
{"material": "amorphous Hf₈₁Mg₁₉ oxynitride with 39% N", "family": "amorphous high-κ oxides", "design": {"base": "Hf", "second": "Mg", "second_percent": 19, "third": null, "third_percent": 0, "fourth": null, "fourth_percent": 0, "nitrogen": 39}, "nominal_atomic_percent": {"Hf": 32.21, "Mg": 7.56, "N": 23.49, "O": 36.74}, "method": "One cell of this glass, which learned potentials quenched from the melt and DFT then relaxed. One cell's values scatter about the glass's. Springs kept the hot anions from pairing. So fast a quench leaves more disorder than a real glass has, and the composition may really crystallise or unmix. VASP then calculated the cells in r²SCAN+rVV10 at one k-point, without spin. A cell counts as relaxed if no force is over 0.15 eV/Å. A learned potential proposes how the ions follow a strain or a field, and directions in which it slides are pinned. That can leave one cell's modulus a fifth too high. The moduli are Voigt's averages, an upper bound. Neighbours are counted within 1.32 times the cation's usual distance to its three nearest anions, and their means are over the cations. The mean bond length averages each kind of bond's median. The formation energy is from the elements' crystals and molecules, whose runs had their own cutoff and k-meshes, with no correction. The electrons' responses are plain r²SCAN's. The spectrum is of independent electrons on a finer mesh, with the empty bands raised by HSE06's shift. Tauc's line is fitted where α is 30,000 to 200,000 per cm, and no gap is given where it ends well below the cells' lowest transitions. The index is at 633 nm, from ε∞ in a finite field, with that spectrum's dispersion.", "check_against_measurements": {"summary": "Against measurements on dense films and bulk glasses of oxides and oxynitrides, this method's mean error, and its root-mean-square error in a change, were: density 1% low and 5% (45 cases); Young's modulus 18% low and 21% (29 cases); index 1% high and 3% (34 cases); dielectric constant κ 3% low and 37% (76 cases); Tauc gap 13% low and 23% (31 cases, and 1 with no value). Over amorphous materials of all sorts, they were 1% high and 2% for 50 bond lengths, and 1% high and 13% for 53 coordination numbers. No formation energy or thermal conductivity was compared.", "properties": {"density": {"bar": "met", "least_change_taken_as_resolved": "12%"}, "Young's modulus": {"bar": "missed, with an error in a change of 21% (23% among films), against a bar of 11% and 64% for predicting no change", "least_change_taken_as_resolved": "26%"}, "refractive index": {"bar": "missed, with an error in a change of 4.1% among films, against a bar of 3.5% and 19% for predicting no change", "least_change_taken_as_resolved": "7%"}, "dielectric constant κ": {"bar": "missed, with an error in a change of 37% (45% among films), against a bar of 15% and 90% for predicting no change", "least_change_taken_as_resolved": "57%"}, "Tauc gap": {"bar": "missed, with an error in a change of 23%, against a bar of 9% and 39% for predicting no change", "least_change_taken_as_resolved": "26%"}, "mean bond length": {"bar": "missed, with an error in a change of 2.7% among films, against a bar of 2% and 22% for predicting no change", "least_change_taken_as_resolved": "4%"}, "mean coordination number": {"bar": "missed, with an error in a change of 13% (15% among films), against a bar of 10% and 69% for predicting no change", "least_change_taken_as_resolved": "17%"}}}, "atoms_in_the_cell": {"Hf": 33, "Mg": 7, "N": 24, "O": 37}, "density_g_per_cm3": 9.209, "youngs_modulus_gpa": 176.441, "mean_coordination": 5.85, "mean_bond_length_angstrom": 2.141, "formation_energy_ev_per_atom": -2.833, "static_dielectric_constant": 21.333, "refractive_index": 2.337, "tauc_gap_ev": 3.645, "bulk_modulus_gpa": 157.669, "shear_modulus_gpa": 67.165, "electronic_dielectric_constant": 5.177, "hse06_gap_between_levels_at_gamma_ev": 3.71, "failures": [], "structure_from_the_learned_potential": {"cubic_cell_side_angstrom": 10.815, "positions_angstrom": {"Hf": [[3.617, 6.313, 2.56], [0.25, 0.955, 3.415], [7.452, 4.44, 6.633], [3.178, 0.202, 9.427], [6.733, 7.04, 4.816], [7.062, 9.516, 6.78], [5.196, 10.591, 4.419], [2.818, 9.146, 1.358], [6.692, 4.561, 2.051], [2.797, 2.108, 5.896], [7.869, 1.237, 1.344], [1.765, 2.919, 9.01], [10.134, 4.809, 8.521], [5.781, 1.55, 7.127], [8.56, 9.91, 3.735], [7.573, 1.957, 4.446], [3.909, 8.517, 6.66], [10.271, 2.457, 6.062], [1.491, 5.424, 6.061], [9.632, 5.241, 4.203], [9.767, 7.841, 6.395], [0.925, 6.386, 0.781], [7.194, 4.031, 9.826], [4.558, 4.491, 4.685], [10.571, 9.597, 1.098], [9.204, 1.271, 9.09], [5.978, 9.38, 1.475], [1.006, 8.456, 3.987], [4.441, 5.287, 7.863], [1.118, 10.466, 6.822], [1.674, 7.741, 8.612], [8.747, 6.917, 1.67], [3.799, 3.696, 0.463]], "Mg": [[7.006, 7.179, 9.011], [4.577, 7.644, 10.247], [9.489, 8.776, 9.358], [1.749, 3.871, 3.19], [1.267, 1.309, 0.686], [6.12, 10.139, 9.514], [10.242, 3.58, 0.816]], "N": [[0.716, 3.849, 7.356], [6.864, 0.236, 3.085], [9.347, 1.021, 4.581], [8.152, 8.594, 5.303], [4.243, 0.767, 5.946], [1.891, 7.505, 2.354], [1.287, 10.171, 2.598], [1.111, 1.205, 5.299], [9.504, 0.235, 2.027], [2.934, 1.994, 10.698], [8.458, 2.652, 10.626], [2.217, 1.335, 7.904], [7.684, 5.831, 3.338], [6.846, 0.481, 5.749], [2.976, 6.7, 7.278], [2.373, 7.418, 10.448], [0.195, 6.719, 5.036], [5.814, 5.711, 6.286], [10.208, 5.465, 2.147], [4.736, 4.482, 2.479], [10.107, 7.704, 0.199], [5.52, 8.847, 5.35], [2.678, 9.452, 8.047], [8.69, 3.585, 5.198]], "O": [[4.589, 7.666, 1.444], [2.68, 5.442, 4.336], [0.46, 3.967, 4.736], [0.14, 6.445, 7.733], [8.309, 8.239, 7.96], [0.63, 2.493, 2.151], [3.448, 4.017, 6.506], [6.59, 0.163, 0.374], [7.479, 0.317, 8.293], [8.532, 6.1, 5.942], [10.305, 0.851, 7.441], [0.293, 4.81, 10.229], [5.445, 6.051, 9.39], [3.303, 4.316, 9.394], [2.361, 4.872, 1.45], [6.133, 3.487, 8.11], [1.539, 10.239, 0.025], [10.627, 9.473, 5.375], [5.785, 3.501, 0.278], [6.623, 8.402, 10.547], [0.18, 2.152, 10.014], [6.042, 3.11, 5.498], [4.29, 9.963, 2.624], [7.581, 2.868, 2.568], [4.919, 6.551, 4.036], [4.256, 9.679, 10.684], [7.602, 5.543, 0.49], [0.066, 8.949, 7.933], [9.926, 8.467, 2.832], [5.567, 8.743, 8.035], [2.409, 9.066, 5.361], [4.946, 0.736, 8.746], [3.296, 2.906, 4.112], [8.926, 3.128, 7.844], [8.116, 5.435, 8.561], [9.546, 10.484, 10.235], [7.401, 8.422, 2.52]]}}, "structure_relaxed_by_dft": {"cubic_cell_side_angstrom": 10.801, "positions_angstrom": {"Hf": [[3.616, 6.332, 2.492], [0.256, 0.955, 3.377], [7.384, 4.489, 6.607], [3.262, 0.197, 9.382], [6.731, 7.092, 4.732], [6.99, 9.473, 6.932], [5.16, 10.539, 4.415], [2.868, 9.162, 1.331], [6.707, 4.51, 1.974], [2.662, 2.207, 5.759], [7.903, 1.222, 1.452], [1.838, 2.926, 8.936], [10.138, 4.77, 8.494], [5.442, 1.701, 7.011], [8.662, 9.835, 3.82], [7.507, 1.894, 4.537], [3.873, 8.467, 6.688], [10.215, 2.417, 6.049], [1.488, 5.446, 6.055], [9.591, 5.202, 4.195], [9.693, 7.813, 6.396], [0.928, 6.386, 0.738], [7.247, 3.915, 9.755], [4.535, 4.566, 4.639], [10.633, 9.542, 1.087], [9.285, 1.265, 9.117], [6.025, 9.321, 1.542], [1.001, 8.392, 3.977], [4.455, 5.305, 7.86], [1.119, 10.437, 6.773], [1.572, 7.763, 8.62], [8.738, 6.906, 1.646], [3.82, 3.684, 0.454]], "Mg": [[7.204, 6.985, 9.315], [4.564, 7.711, 10.119], [9.247, 9.026, 9.281], [1.666, 3.956, 3.124], [1.267, 1.315, 0.608], [6.186, 10.123, 9.604], [10.252, 3.6, 0.795]], "N": [[0.707, 3.812, 7.309], [6.889, 0.186, 3.226], [9.308, 1.015, 4.599], [8.074, 8.637, 5.396], [4.089, 0.837, 5.736], [1.889, 7.53, 2.291], [1.313, 10.16, 2.591], [1.04, 1.186, 5.27], [9.51, 0.145, 2.08], [2.968, 1.986, 10.633], [8.489, 2.603, 10.71], [2.345, 1.354, 7.832], [7.67, 5.784, 3.27], [6.758, 0.588, 6.049], [2.907, 6.689, 7.305], [2.379, 7.443, 10.415], [0.15, 6.697, 5.022], [5.747, 5.748, 6.217], [10.203, 5.436, 2.117], [4.756, 4.514, 2.432], [10.069, 7.693, 0.136], [5.477, 8.84, 5.408], [2.619, 9.453, 8.036], [8.648, 3.574, 5.252]], "O": [[4.601, 7.675, 1.372], [2.648, 5.527, 4.297], [0.445, 3.944, 4.714], [0.119, 6.412, 7.69], [8.238, 8.032, 7.968], [0.618, 2.487, 2.092], [3.415, 4.058, 6.472], [6.621, 0.157, 0.489], [7.858, 10.628, 8.558], [8.454, 6.114, 5.844], [10.362, 0.872, 7.454], [0.31, 4.829, 10.189], [5.452, 6.113, 9.36], [3.332, 4.322, 9.374], [2.363, 4.881, 1.405], [6.034, 3.558, 8.068], [1.655, 10.243, 0.006], [10.537, 9.456, 5.264], [5.797, 3.494, 0.222], [6.819, 8.393, 10.655], [0.233, 2.212, 9.945], [5.976, 3.181, 5.422], [4.316, 9.919, 2.639], [7.475, 2.815, 2.655], [4.9, 6.602, 3.969], [4.351, 9.699, 10.66], [7.637, 5.515, 0.377], [10.779, 8.972, 7.859], [9.908, 8.388, 2.81], [5.436, 8.757, 8.133], [2.345, 9.028, 5.387], [5.098, 0.713, 8.703], [3.207, 3.009, 4.013], [8.84, 3.06, 7.943], [8.124, 5.36, 8.506], [9.823, 10.56, 10.314], [7.354, 8.33, 2.689]]}}, "run_times": ["melt and quench on the learned potential PET-MAD-S 1.6 (with VASP's single points, to correct its pressure), 6 runs (100 to 103 atoms): 3,962 to 7,340 s each on 4 vCPUs (Intel Xeon).", "r²SCAN+rVV10 relaxation in VASP, 6 runs (100 to 103 atoms): 285 to 1,049 s each on 16 vCPUs (AMD EPYC, Intel Xeon).", "r²SCAN response to a field in VASP, 4 runs (101 to 103 atoms): 1,075 to 1,801 s each on 16 vCPUs (AMD EPYC, Intel Xeon).", "r²SCAN+rVV10 force constants in VASP, 4 runs (101 to 103 atoms): 557 to 1,037 s each on 16 vCPUs (AMD EPYC).", "r²SCAN+rVV10 elastic constants in VASP, 6 runs (100 to 103 atoms): 835 to 1,516 s each on 16 vCPUs (AMD EPYC, Intel Xeon).", "HSE06 levels in VASP, 4 runs (101 to 103 atoms): 143 to 312 s each on 16 vCPUs (AMD EPYC, Intel Xeon).", "r²SCAN optical spectrum in VASP, 4 runs (101 to 103 atoms): 625 to 980 s each on 16 vCPUs (AMD EPYC)."]}